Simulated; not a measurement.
{"formula": "CaMgIn4S8", "space_group": "R3m", "property": "lattice thermal conductivity", "of": {"temperature_K": 300}, "method": {"name": "the phonons' Boltzmann equation with three-phonon, four-phonon and isotope scattering, and wave-like tunnelling between branches, on forces from r²SCAN", "program": "The DFT code, phono3py 4.13 and FourPhonon 1.3, with our own scripts for the force constants", "known_error": "In our test of r²SCAN near 300 K on 44 crystals that are bonded in three dimensions, it lay typically 13% above single crystals' measured values and 50% above polycrystals', and one in ten was off by a factor of 2."}, "notes": ["The crystal is taken as perfectly ordered, and any mixing of its elements on one kind of site, as in a solid solution, would usually lower the conductivity, and greatly if their masses differ widely.", "The conductivity is a mean over directions, for the perfect lattice as it is at 0 K, whether or not that survives to this temperature.", "The force constants were fitted to the forces in 100 randomly displaced supercells, with Born charges found by perturbation theory with r²SCAN.", "The strongest bonds set the cubic forces' share, which says little of a loosely held atom.", "The carriers' medians are weighted by the heat that each mode carries, and that of the free path needn't be the product of the other two. These medians follow whichever modes still carry the heat, so more scattering can raise them.", "Branches are counted from the lowest at each wavevector.", "The phonons' mesh has 729 wavevectors, and a listed mode's share of the heat is that of all its equivalent wavevectors together. The modes nearest Γ also stand for the longer waves that the mesh misses, so their shares, and those of the lowest frequencies, depend on the mesh.", "Tunnelling between branches is in the conductivity, and is left out of the shares of the heat and of the medians.", "An element's sites are numbered in the order in which the structure lists them.", "Wavevectors q are in the reciprocal axes of the conventional cell."], "values": {"conductivity_W_per_m_K": 1.9, "conductivity_by_axis_W_per_m_K": {"a": 1.9, "b": 1.9, "c": 1.8}, "isotopically_pure_conductivity_W_per_m_K": 1.9, "conductivity_in_100_nm_grains_W_per_m_K": 1.3, "conductivity_by_axis_within_one_100_nm_grain_W_per_m_K": {"a": 1.3, "b": 1.3, "c": 1.2}, "frequency_below_which_heat_is_carried_in_100_nm_grains_cm-1": {"50%": 38, "90%": 127}, "percent_of_heat_by_the_lowest_three_branches_in_100_nm_grains": 63, "lattice_thermal_diffusivity_mm2_per_s": 1.2, "isochoric_heat_capacity_MJ_per_m3_K": 1.61, "heat_carriers": {"median_free_path_nm": 43, "median_speed_km_per_s": 2.4, "median_lifetime_ps": 18, "percent_of_heat_capacity_that_carries_half_the_heat": 0.32}, "frequency_below_which_heat_is_carried_cm-1": {"50%": 29, "90%": 105}, "percent_of_heat_by_frequency_cm-1": {"0 to 20": 13, "20 to 40": 57, "40 to 60": 9, "60 to 80": 6, "80 to 100": 4, "100 to 120": 4, "120 to 140": 2, "over 140": 5}, "percent_of_heat_by_branch": {"1": 21, "2": 30, "3": 25, "4": 2, "5": 2, "6": 6, "7 to 42": 15}, "modes_that_carry_the_most_heat": [{"branch": 3, "at": "q = (1/9, 0, 0)", "equivalent_wavevectors": 6, "frequency_cm-1": 28, "speed_km_per_s": 5.0, "lifetime_ps": 47, "percent_of_heat": 13.0}, {"branch": 2, "at": "q = (1/9, 0, 0)", "equivalent_wavevectors": 6, "frequency_cm-1": 13, "speed_km_per_s": 2.4, "lifetime_ps": 81, "percent_of_heat": 5.2}, {"branch": 3, "at": "q = (0, 0, 1/3)", "equivalent_wavevectors": 2, "frequency_cm-1": 29, "speed_km_per_s": 4.9, "lifetime_ps": 41, "percent_of_heat": 4.3}, {"branch": 1, "at": "q = (1/9, 0, 0)", "equivalent_wavevectors": 6, "frequency_cm-1": 10, "speed_km_per_s": 2.0, "lifetime_ps": 82, "percent_of_heat": 3.8}, {"branch": 2, "at": "q = (1/9, 0, 1/3)", "equivalent_wavevectors": 6, "frequency_cm-1": 21, "speed_km_per_s": 2.8, "lifetime_ps": 45, "percent_of_heat": 3.7}, {"branch": 3, "at": "q = (1/9, 0, 1/3)", "equivalent_wavevectors": 6, "frequency_cm-1": 38, "speed_km_per_s": 4.3, "lifetime_ps": 19, "percent_of_heat": 3.5}, {"branch": 3, "at": "q = (0, 1/9, 1/3)", "equivalent_wavevectors": 6, "frequency_cm-1": 35, "speed_km_per_s": 4.1, "lifetime_ps": 16, "percent_of_heat": 2.8}, {"branch": 1, "at": "q = (0, 1/9, 1/3)", "equivalent_wavevectors": 6, "frequency_cm-1": 20, "speed_km_per_s": 2.6, "lifetime_ps": 37, "percent_of_heat": 2.5}], "heat_capacity_weighted_anharmonic_linewidth_percent_of_frequency": 3.6, "cubic_forces_at_classical_thermal_displacements_percent_of_harmonic": 20, "four_phonon_percent_of_heat_carrying_phonons_scattering": 8, "tunnelling_percent_of_conductivity": 15}, "structure": {"cell": {"a": 7.781, "c": 18.93}, "sites": [["Ca", "3a", 0, 0, 0], ["Mg", "3a", 0, 0, 0.3747], ["In", "3a", 0, 0, 0.7592], ["In", "9b", 0.1617, 0.8383, 0.2141], ["S", "3a", 0, 0, 0.1391], ["S", "3a", 0, 0, 0.623], ["S", "9b", 0.1537, 0.8463, 0.4651], ["S", "9b", 0.1844, 0.8156, 0.9586]], "relaxed_in": "r²SCAN", "starting_structure": "a calculated one from the Alexandria database"}, "ground_state": {"method": "r²SCAN", "program": "dft", "energy_above_hull_meV_per_atom": 55, "magnetic_order": "none"}, "notes_on_the_results": {"notes": ["The conductivity would be 7% higher without four-phonon scattering, and unchanged in the relaxation-time approximation.", "Our own correction for the longest sound waves, which phono3py's mesh samples poorly, gives 15% of the conductivity.", "The grains' walls are taken to scatter every phonon. The conductivity in grains includes 0.28 W/(m K) of tunnelling, which was calculated again with the walls' scattering added to the modes' widths. The values by axis within one grain include tunnelling.", "Tunnelling isn't calculated again for the mean values without four-phonon scattering and with one isotope of each element, but is held at 0.29 W/(m K).", "By the fitted force constants, the lowest optical mode at Γ is 46 cm⁻¹, moving the atoms mostly perpendicular to c, with 84% of its kinetic energy on In (84% on In2) and 16% on S (15% on S4); and the lowest mode of the waves that double the cell, at q = (1/2, 0, 1/2), is 32 cm⁻¹, moving the atoms mostly perpendicular to c, with 62% of its kinetic energy on In (59% on In2) and 29% on S (16% on S4). Under 40 cm⁻¹ the fit can be off by tens of cm⁻¹, and can hide a weak instability. A mode can be low because its atoms are heavy, so these shares needn't show which atom is held most loosely.", "A separate calculation of its harmonic spectrum, by frozen waves, found no imaginary mode at its own wavevectors.", "The remaining notes are on the crystal's structure and ground state.", "At its size, the gap in r²SCAN is typically 20 to 40% too narrow, by our tests, and can be under half the real one."]}, "run_times": {"this_property": ["Drawing of randomly displaced supercells: 2 s on 4 vCPUs (AMD EPYC).", "r²SCAN single point, 104 runs: from 7 s (42 atoms, 9 k-points) to 39 s (70 atoms, 18 k-points) on 16 vCPUs (AMD EPYC), summing to 26 min.", "r²SCAN DFPT permittivity and Born charges with their ground state (14 atoms, 4×4×4 k-mesh, further k-points of its own for the field's response): 88 s on 16 vCPUs (AMD EPYC).", "phono3py and FourPhonon, phonon Boltzmann transport with three-phonon scattering and randomly sampled four-phonon processes, after a fit of force constants to given forces (14 atoms, 729 three-phonon q-points): 5.2 min on 16 vCPUs (Intel Xeon).", "Together these used 8.7 vCPU-hours."]}}